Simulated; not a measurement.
{"formula": "BaPd4P2", "space_group": "Cmmm", "property": "orbital make-up of the electronic states", "method": {"name": "r²SCAN, with Löwdin's projections of the states", "program": "our DFT code", "known_error": "In our tests on 61 crystals, our DFT code and VASP agreed within 0.05 eV on a centre and 1 point on a share nine times in ten, but another choice of orbitals often changes a share by 10 to 60% of itself, and typically moves a centre by 0.1 eV, or by 0.3 for an early metal's d and 0.7 for a metal's p."}, "notes": ["Our DFT code projects the states on free atoms' orbitals, made orthogonal by Löwdin's method, and our own script averages over energy, so counts and shares are approximate.", "A shell's centre is the mean energy of the middle 80% of its filled states, over all its element's atoms, and its marks are the means around their 10% and 90% points. Its count includes its share of the bonds, so a formally empty shell has one too.", "Energies are from the Fermi level, and states are counted down to −12 eV, or −17 for Ba 5p and P 3p. A shell may have gaps between its marks, so its centre is a mean and needn't be a level. Weight in a distant band can pull a mark far out, and the centre too.", "Densities of states are of both spins, and are converged to about 5%, except beside narrow peaks and in dips. Those at the Fermi level are averaged over about 0.1 eV, so beside a steep edge they take in its tail.", "The rest of the states lies in shells that aren't named, such as most elements' outer s, or in no orbital, as between the atoms. Most metals' empty p shells aren't projected on, so their neighbours' counts and shares take in part of that weight.", "The empty d shell of Ba is projected on for the shares, and not for the counts.", "The d shell of Ba is wide enough to take in part of the neighbours' states, so its weight at the Fermi level can be too high.", "These states are calculated without spin–orbit coupling, which would split Ba 5p."], "structure": {"cell": {"a": 4.166, "b": 15.45, "c": 4.176}, "sites": [["Ba", "2a", 0, 0, 0], ["Pd", "4i", 0, 0.3142, 0], ["Pd", "4j", 0, 0.1878, 0.5], ["P", "4j", 0, 0.3808, 0.5]], "relaxed_in": "r²SCAN", "starting_structure": "a calculated one from the Alexandria database"}, "values": {"filled_shells": {"Ba 5p": {"electrons_per_atom": 6.0, "centre_eV": -13.73, "lower_mark_eV": -14.1, "upper_mark_eV": -12.9}, "Pd 4d": {"electrons_per_atom": 9.3, "centre_eV": -3.23, "lower_mark_eV": -5.4, "upper_mark_eV": -1.4}, "P 3p": {"electrons_per_atom": 3.8, "centre_eV": -3.89, "lower_mark_eV": -6.0, "upper_mark_eV": -0.6}}, "states_at_the_fermi_level_per_eV_per_atom": 0.62, "mean_states_per_eV_per_atom_in_ranges_from_the_fermi_level": {"−1.5 to 0 eV": 0.6, "−0.3 to 0 eV": 0.65, "0 to 0.3 eV": 0.55, "0 to 1.5 eV": 0.42}, "shares_at_the_fermi_level_percent": {"Pd 4d": 47, "P 3p": 33, "Ba 5d": 8, "the rest": 11}, "states_at_the_fermi_level_per_eV_per_atom_of_its_element": {"Ba 5d": 0.36, "Pd 4d": 0.51, "P 3p": 0.72}}, "ground_state": {"method": "r²SCAN", "program": "our DFT code", "energy_above_hull_meV_per_atom": 31, "magnetic_order": "none"}, "notes_on_the_results": {"notes": ["Within 1.5 eV of the Fermi level the density of states, per eV and atom and averaged over about 0.1 eV, is highest (0.91) at the lower end of that range. Within 1.5 eV of the Fermi level it is lowest (0.32) at +1.35 eV."]}, "run_times": {"this_property": ["Our DFT code, r²SCAN single point with density of states, 2 runs (7 atoms, 9×9×9 k-mesh, 16×16×16 k-mesh for the density of states): 27 s each on 16 vCPUs (AMD EPYC).", "Of these, the runs added for the analysis of the shells (methods run: r²SCAN) used 7.2 vCPU-minutes.", "Of these, the runs added for the analysis of the Fermi level (methods run: r²SCAN) used 7.2 vCPU-minutes.", "A calculation may also rest on runs that weren't added for it."]}}